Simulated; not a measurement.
{"formula": "Sn4GeS5", "space_group": "I4", "property": "phonon spectrum", "method": {"name": "harmonic phonons by finite displacements in r²SCAN", "program": "Our DFT code for the forces and phonopy 4.13 for the interpolation, with our own scripts for the force constants and sums", "known_error": "In our tests of r²SCAN, 11 of 136 crystals with a measured structure had an imaginary mode, and in 7 crystals whose lowest mode was at 20i to 73i cm⁻¹, VASP's lay within 9 cm⁻¹ of it."}, "notes": ["The force constants are from frozen waves at 4 distinct wavevectors, on a superlattice that is at least 11 Å across.", "The LO–TO splitting is from Born charges and ε∞ found by perturbation theory in our DFT code with r²SCAN.", "The optical frequencies at Γ are without the shift of the longitudinal modes.", "The zone's boundary is listed only where a wave doubles the cell.", "The dispersion's lines are in the reciprocal axes of the conventional cell, and run from Γ up to the wave that doubles the primitive cell. A point with * is interpolated, which is least sure for the lowest branches, and can make a real mode imaginary. At ζ = 0 the longitudinal modes have their shift for that direction.", "A negative frequency is an imaginary one.", "Wavevectors q are in the reciprocal axes of the conventional cell. After ≡ comes the shortest equivalent one.", "The values leave out spin–orbit coupling."], "caution": "Some of these results are doubtful; see the notes after them.", "values": {"has_imaginary_modes": true, "most_imaginary_frequency_cm-1": -106, "most_imaginary_at": "q = (1/2, 1/2, 0)", "highest_frequency_cm-1": 256, "optical_frequencies_at_gamma_cm-1": [-56, -56, 43, 56, 56, 60, 64, 77, 79, 79, 88, 93, 93, 95, 100, 113, 134, 136, 136, 139, 154, 154, 187, 201, 207, 207, 213], "highest_longitudinal_frequency_at_gamma_cm-1": 246, "frequencies_at_zone_boundary_cm-1": {"q = (1/2, 1/2, 0)": [-106, -60, 38, 42, 45, 47, 48, 58, 71, 71, 79, 80, 90, 91, 93, 100, 106, 118, 124, 126, 134, 142, 148, 161, 170, 183, 202, 215, 223, 231], "q = (0, 0, 1) ≡ (1, 0, 0)": [-84, -84, 47, 47, 48, 51, 55, 55, 67, 69, 72, 72, 87, 92, 101, 101, 106, 131, 131, 131, 136, 145, 153, 163, 163, 176, 204, 204, 216, 217], "q = (1/2, 0, 1/2)": [-55, -12, 45, 50, 58, 60, 63, 64, 66, 70, 77, 85, 100, 106, 109, 118, 120, 128, 141, 159, 169, 176, 185, 196, 205, 227, 231, 239, 241, 255]}, "dispersion_cm-1": {"(ζ, 0, 0)": {"ζ = 0": [-56, 0, 0, 0, 11, 43, 56, 60, 64, 77, 79, 79, 88, 92, 93, 95, 100, 113, 124, 135, 135, 139, 149, 154, 187, 194, 201, 207, 213, 218], "ζ = 1/2*": [-72, -43, -13, 26, 34, 53, 59, 62, 70, 73, 76, 78, 83, 88, 95, 102, 102, 108, 117, 122, 134, 146, 151, 163, 172, 179, 191, 210, 221, 240], "ζ = 1": [-84, -84, 47, 47, 48, 51, 55, 55, 67, 69, 72, 72, 87, 92, 101, 101, 106, 131, 131, 131, 136, 145, 153, 163, 163, 176, 204, 204, 216, 217]}, "(ζ, ζ, 0)": {"ζ = 0": [-56, 0, 0, 0, 11, 43, 56, 60, 64, 77, 79, 79, 88, 92, 93, 95, 100, 113, 124, 135, 135, 139, 149, 154, 187, 194, 201, 207, 213, 218], "ζ = 1/4*": [-83, -53, 20, 29, 45, 50, 55, 66, 70, 74, 79, 81, 87, 88, 92, 101, 103, 111, 124, 129, 131, 141, 152, 159, 172, 186, 206, 212, 218, 227], "ζ = 1/2": [-106, -60, 38, 42, 45, 47, 48, 58, 71, 71, 79, 80, 90, 91, 93, 100, 106, 118, 124, 126, 134, 142, 148, 161, 170, 183, 202, 215, 223, 231]}, "(0, 0, ζ)": {"ζ = 0": [-56, -56, 0, 0, 0, 43, 56, 56, 60, 65, 79, 79, 79, 88, 93, 93, 96, 103, 113, 135, 135, 139, 154, 154, 183, 201, 204, 207, 207, 246], "ζ = 1/2*": [-43, -39, 47, 47, 52, 61, 61, 62, 63, 72, 86, 90, 97, 109, 119, 123, 128, 130, 136, 150, 151, 191, 191, 192, 195, 231, 235, 235, 236, 254], "ζ = 1": [-84, -84, 47, 47, 48, 51, 55, 55, 67, 69, 72, 72, 87, 92, 101, 101, 106, 131, 131, 131, 136, 145, 153, 163, 163, 176, 204, 204, 216, 217]}}, "density_of_states": {"bin_width_cm-1": 20, "percent_of_modes": [1, 3, 11, 14, 10, 11, 8, 7, 6, 7, 5, 7, 3], "percent_imaginary": 6.9}, "mean_frequency_cm-1": null, "zero_point_energy_meV_per_atom": null, "vibrational_entropy_J_per_K_mol_atoms": null, "isochoric_heat_capacity_J_per_K_mol_atoms": null}, "structure": {"cell": {"a": 9.12, "c": 5.817}, "sites": [["Sn", "8c", 0.1066, 0.2988, 0], ["Ge", "2a", 0, 0, 0.4872], ["S", "2a", 0, 0, 0.0646], ["S", "8c", 0.104, 0.2838, 0.5368]], "relaxed_in": "r²SCAN", "starting_structure": "a calculated one from the Alexandria database"}, "ground_state": {"method": "r²SCAN", "program": "our DFT code", "energy_above_hull_meV_per_atom": 113, "magnetic_order": "none"}, "notes_on_the_results": {"notes": ["There are imaginary modes at 4 of the 4 wavevectors that were calculated. The lowest calculated mode is 106i cm⁻¹ at q = (1/2, 1/2, 0). It has 67% of its kinetic energy on S, 20% on Ge and 13% on Sn, and moves the atoms mostly perpendicular to c. S moves furthest. So the crystal would distort at 0 K, unless zero-point motion prevents it. Heat can make such a structure stable, which harmonic phonons can't show.", "The sums over the modes don't count as values, since they need every mode to be real. With every imaginary mode, which is 6.9% of all, taken as a real one of the same size, the sums over the zone give a mean frequency of 120 cm⁻¹, a zero-point energy of 22.2 meV per atom, and at 298 K an entropy of 43.0 and a heat capacity of 24.1 J/(K·mol of atoms).", "The remaining notes are on the crystal's structure and ground state.", "At its size, the gap in r²SCAN is typically 20 to 40% too narrow, by our tests, and can be under half the real one."]}, "run_times": {"this_property": ["Our DFT code, r²SCAN single point (10 atoms, 256 k-points): 23 s on 4 vCPUs (AMD EPYC).", "Our DFT code, r²SCAN single point, 71 runs: from 14 s (10 atoms, 256 k-points) to 54 s (20 atoms, 128 k-points) on 16 vCPUs, summing to 34 min.", "Our DFT code, r²SCAN DFPT permittivity and Born charges with their ground state (10 atoms, 160 k-points, 8×8×8 k-mesh for the density and further k-points of its own for the field's response): 83 s on 16 vCPUs (AMD EPYC).", "phonopy, phonon spectrum and thermal properties from given force constants (10 atoms): 4 s on 4 vCPUs (AMD EPYC).", "phonopy, phonon density of states from given force constants (10 atoms): 2 s on 4 vCPUs (AMD EPYC).", "phonopy, phonon dispersion from given force constants (10 atoms): 2 s on 4 vCPUs (AMD EPYC).", "Together these used 9.5 vCPU-hours."]}}